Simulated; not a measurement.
{"formula": "YF3", "space_group": "Pnma", "property": "relaxed structure and ground state", "method": {"name": "vdW-DF-cx", "program": "VASP 6.6.1", "in_general": "The crystal is relaxed with density functional theory in VASP, a plane-wave PAW code, using vdW-DF-cx, a nonlocal van der Waals functional, with spin. DFT starts from a learned potential's guess (PET-MAD or PET-OMat) where that lies near the starting structure, and from the starting structure too where the guess goes far. A few collinear magnetic orders are tried wherever a moment survives, and the relaxation keeps the starting symmetry unless such an order lowers it. All this is at 0 K, for perfectly ordered crystals, without zero-point energy, spin–orbit coupling or a Hubbard U. VASP gives the energies, forces and stresses, and our own optimiser moves the atoms and the cell, with the stress corrected for the finite cutoff."}, "values": {"volume_Å3_per_atom": 11.94, "density_g_per_cm3": 5.07, "formation_energy_eV_per_atom": -4.237, "band_gap_eV": 7.94, "least_direct_gap_eV": 7.94, "magnetic_order": "none"}, "structure": {"cell": {"a": 6.361, "b": 6.858, "c": 4.379}, "sites": [["Y", "4c", 0.1325, 0.25, 0.0629], ["F", "4c", 0.478, 0.25, 0.9112], ["F", "8d", 0.1651, 0.5632, 0.8797]], "relaxed_in": "vdW-DF-cx", "starting_structure": "a measured one from the Crystallography Open Database", "before_relaxation": {"space_group": "Pnma", "cell": {"a": 6.353, "b": 6.85, "c": 4.393}, "sites": [["Y", "4c", 0.134, 0.25, 0.059], ["F", "4c", 0.472, 0.25, 0.899], ["F", "8d", 0.165, 0.56, 0.863]]}}, "measured": ["Measured at an unlisted temperature: a = 6.353 Å, b = 6.850 Å and c = 4.393 Å (Zalkin and Templeton, Journal of the American Chemical Society 75, 2453, 1953; COD 4124705). The relaxed volume is 0.1% smaller. In the measured cell, the relaxed fractional coordinates put every atom within 0.08 Å of its measured place."], "notes_on_the_results": {"notes": ["Relaxed YF₃: space group Pnma, 16 atoms in the primitive cell, 11.94 Å³ per atom, 5.07 g/cm³", "Neighbours: Y has 9 F (2 at 2.29, 6 at 2.30 and 1 at 2.50 Å). F1 has 3 Y (2 at 2.30 and 1 at 2.50 Å). F2 has 3 Y (1 at 2.29 and 2 at 2.30 Å). The shortest Y–Y distance is 3.58 Å.", "Formation energy: −4.237 eV per atom, from hcp Y (space group P6_3/mmc) and F₂ molecules.", "Magnetism: no moments survive from a start with parallel spins.", "Band gap (vdW-DF-cx): 7.94 eV, direct, at the zone-boundary point k = (0, 0, 0.5). Here k is in the reciprocal axes of the conventional cell."]}, "run_times": {"this_calculation": ["VASP, vdW-DF-cx single point, 2 runs (16 atoms): 1.8 min (120 k-points) and 12 min (24 k-points, spin-polarised, light settings) on 32 vCPUs (AMD EPYC).", "The learned potential PET-OMat, finite-difference Hessian to precondition DFT's relaxation (16 atoms): 8 s on 4 vCPUs (AMD EPYC).", "VASP, vdW-DF-cx relaxation (16 atoms, 24 k-points, 8 steps): 4.2 min on 32 vCPUs (Intel Xeon).", "VASP, vdW-DF-cx single point with band energies (16 atoms, 48 k-points, bands at 118 k-points): 2.6 min on 32 vCPUs (AMD EPYC).", "Together these used 11 vCPU-hours."]}}